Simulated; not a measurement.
{"formula": "RaCaFe4O8", "space_group": "P-31m", "property": "magnetic ground state among collinear orders", "method": {"name": "r²SCAN+U (U = 2.5 eV on Fe)", "program": "dft", "known_error": "On oxides and halides with a U in our tests, it told rightly whether a magnet has a net moment or is an antiferromagnet in 158 of 184, missed measured ordered moments by 0.3 μB on average, and gave an order to 10 of 11 that really have none."}, "notes": ["The moments are spins alone, and a site's is that within a sphere whose radius is about 0.4 of its atom's shortest bond.", "The values with spin–orbit coupling rest on a further run, with no atom moved and the spins started along c. All the others leave it out.", "Nearly all the compounds of Ra from which the hull is built are copies of like elements' compounds, so a missing competing phase is likelier than usual.", "In our tests on oxides, the gap in r²SCAN with a U missed measured ones by 0.5 eV on average, and was about as often too wide as too narrow."], "caution": "Some of these results are doubtful; see the notes after them.", "values": {"magnetic_order": "antiferromagnetic", "kind_of_order_is_decided_in_this_method": true, "net_moment_μB_per_formula_unit": 0.0, "site_moments_μB": {"Fe": [3.67, -3.67]}, "with_spin_orbit": {"sizes_of_spin_moments_μB": {"Fe": 3.66}}, "without_it_on_the_same_k_points": {"sizes_of_spin_moments_μB": {"Fe": 3.67}}, "list_of_orders": [{"order": "the ground state's order (spins opposed in all of the Fe–Fe pairs at 3.17 Å, all at 3.75 Å and all at 3.99 Å)", "energy_meV_per_magnetic_atom": -298}, {"order": "spins opposed in all of the Fe–Fe pairs at 3.17 Å, all at 3.75 Å and none at 3.99 Å", "energy_meV_per_magnetic_atom": -297}, {"order": "spins opposed in 2/3 of the Fe–Fe pairs at 3.17 Å, all at 3.75 Å and all at 3.99 Å", "energy_meV_per_magnetic_atom": -235}, {"order": "spins opposed in 2/3 of the Fe–Fe pairs at 3.17 Å, all at 3.75 Å and none at 3.99 Å", "energy_meV_per_magnetic_atom": -234}, {"order": "parallel spins", "energy_meV_per_magnetic_atom": 0}]}, "structure": {"cell": {"a": 5.448, "c": 7.708}, "sites": [["Ra", "1a", 0, 0, 0], ["Ca", "1b", 0, 0, 0.5], ["Fe", "4h", "1/3", "2/3", 0.241], ["O", "2c", "1/3", "2/3", 0], ["O", "6k", 0.3359, 0, 0.3055]], "relaxed_in": "r²SCAN+U (U = 2.5 eV on Fe)", "starting_structure": "a guess, made by putting other elements into another crystal's structure, with its cell estimated from like compounds, by learned potentials and a fit to DFT's volumes"}, "ground_state": {"method": "r²SCAN+U", "program": "dft", "energy_above_hull_meV_per_atom": 0}, "notes_on_the_results": {"notes": ["By their coarse meshes of k-points, the list's energies can be several meV off.", "Spins are opposed in all of the Fe–Fe pairs at 3.15 Å and in all at 3.72 Å. The pairs that O bridges at over 140° are Fe–O–Fe at 3.72 Å (180°), all opposed.", "This is the lowest state found from 18 collinear starts. The list's distances and energies, per Fe, are from rougher runs with fewer k-points, on the structure relaxed from parallel spins. With the two compared states relaxed and with the full k-points, this state lies 311 meV per Fe below parallel spins. The list leaves out further states, from −187 up."]}}